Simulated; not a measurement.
{"formula": "CaZnGe", "space_group": "P6_3/mmc", "property": "surface energy and work function", "of": {"face": "(0 0 0 1)", "terminations": ["ZnGe, with Ca at 2.07 Å beneath it as cut", "Ca, with ZnGe at 2.07 Å beneath it as cut"]}, "method": {"name": "r²SCAN on a slab", "program": "dft", "known_error": "In our r²SCAN tests, work functions were 0.2 eV too low on average and up to 0.7 (37 faces of 16 crystals), and five elements' mean surface energies within 21% of measurement; compounds' are untested."}, "notes": ["The surface stress is rough: in our test on one face of a metal, it went from 0.8 to 1.9 N/m with the mesh and the thickness.", "The cut breaks 19.1 Ca–Ge (3.21 Å) and 19.1 Ca–Zn (3.21 Å) bonds per nm², for the two new faces together.", "The slab's two sides differ, so its energy and stress are their means, and any pair of numbers is in the order of the terminations.", "The slab is bare and stoichiometric. A learned potential (PET-OMat) chose its cut and starting positions, from which r²SCAN relaxed it, with its middle held. A reconstruction may have been missed, and no other thickness was tried."], "caution": "The crystal's structure or ground state is in some doubt; see the notes after the results.", "structure": {"cell": {"a": 4.256, "c": 8.267}, "sites": [["Ca", "2a", 0, 0, 0], ["Zn", "2c", "1/3", "2/3", 0.25], ["Ge", "2d", "1/3", "2/3", 0.75]], "relaxed_in": "r²SCAN", "starting_structure": "a calculated one from the Materials Project", "slab": {"atoms": 12, "thickness_A": 16.5, "surface_cell": {"a": 4.26, "b": 4.26, "gamma": 120.0}}}, "values": {"mean_surface_energy_J_per_m2": 1.29, "work_function_eV": [5.09, 3.16], "mean_tensile_surface_stress_averaged_over_directions_N_per_m": 0.7, "outer_atoms_move_out_from_slab_middle_A": [{"Zn": 0.15, "Ge": -0.12}, {"Ca": -0.09}]}, "ground_state": {"method": "r²SCAN", "program": "dft", "energy_above_hull_meV_per_atom": 0, "magnetic_order": "none"}, "notes_on_the_results": {"notes": ["Another cut of this face gives 0.97 J/m².", "The remaining notes are on the crystal's structure and ground state.", "Learned potentials relaxed some other structures of this formula and put them higher, and DFT didn't calculate them, so one may still be lower."]}, "run_times": {"this_property": ["The learned potential PET-OMat, first guess at the structure, which DFT may not use (6 atoms): 10 s on 4 vCPUs (AMD EPYC).", "The learned potential PET-OMat, screening and relaxations of candidate slabs, 3 runs (at most 112 atoms): from 30 s (1 face) to 7.0 min (13 faces) on 16 vCPUs (AMD EPYC), summing to 8.8 min.", "r²SCAN relaxation in a fixed cell, 5 runs (cell with vacuum): from 17 s (12 atoms, 81 k-points, 6 steps) to 68 s (24 atoms, 45 k-points, 7 steps) on 16 vCPUs (AMD EPYC), summing to 4.1 min.", "r²SCAN single point, 5 runs: from 20 s (12 atoms, 832 k-points) to 55 s (24 atoms, 91 k-points, cell with vacuum) on 16 vCPUs (AMD EPYC), summing to 3.2 min.", "r²SCAN single point, 4 runs: from 16 s (6 atoms, 1,352 k-points) to 70 s (6 atoms, 1,560 k-points) on 4 vCPUs (AMD EPYC), summing to 3.0 min.", "Together these used 4.5 vCPU-hours.", "These runs were for 5 cuts of its faces together."]}}